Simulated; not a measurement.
{"formula": "Y9C4OI8", "space_group": "Pmmn", "property": "optical response and colour of a metal", "method": {"name": "r²SCAN+rVV10", "program": "dft", "known_error": "In our tests on 21 metals, its reflectance near 633 nm missed the measured one by 4 percentage points in the median, but by 19 to 28 in copper, TiN and AuAl₂, and in an earlier test by 38 in VN."}, "notes": ["The spectrum is that of independent particles, without local fields or spin–orbit coupling. The free electrons' damping isn't calculated, but taken as 0.1 eV. The transitions between bands are smeared by 0.1 eV, and their lifetimes, which would smooth peaks and dips, are left out.", "A reflectance is a flat surface's at normal incidence, and the colour is that of its mirror reflection in daylight. They and ε are means over polarisations. The film is free-standing and has that mean ε, and the sunlight is AM1.5G. The sphere is far smaller than the wavelength, and a value for a range is a mean over photon energy.", "Local fields would change ε most for light polarised perpendicular to its layers.", "The lowest plasmon is taken as the first energy at which ε₁ rises through zero with an ε₂ under 2, or under 5 if that zero is sharp. The strongest peak of energy loss can lie far higher. Over 8 eV ε₁ often grazes zero, so the plasmon can be many eV wide, and another zero could have counted. Its energy hasn't been tested against measurement."], "structure": {"origin_choice": 2, "cell": {"a": 3.842, "b": 28.995, "c": 10.821}, "sites": [["Y", "2a", 0.25, 0.25, 0.0429], ["Y", "4e", 0.25, 0.0291, 0.8938], ["Y", "4e", 0.25, 0.0794, 0.1792], ["Y", "4e", 0.25, 0.6364, 0.0348], ["Y", "4e", 0.25, 0.6851, 0.7575], ["C", "4e", 0.25, 0.1625, 0.1103], ["C", "4e", 0.25, 0.5554, 0.9636], ["O", "2b", 0.25, 0.75, 0.8562], ["I", "2a", 0.25, 0.25, 0.4204], ["I", "2b", 0.25, 0.75, 0.1782], ["I", "4e", 0.25, 0.1268, 0.7462], ["I", "4e", 0.25, 0.5109, 0.3265], ["I", "4e", 0.25, 0.6039, 0.5901]], "relaxed_in": "r²SCAN+rVV10", "starting_structure": "a measured one from the Crystallography Open Database"}, "values": {"unscreened_plasma_energy_of_free_electrons_eV": 1.24, "least_unscreened_plasma_energy_over_polarisations_eV": 0.16, "polarisation_of_plasmon_and_onset": "along a", "lowest_plasmon_eV": 16.19, "interband_onset_eV": 0.69, "reflectance_percent": {"450 nm": 22, "550 nm": 23, "633 nm": 21, "650 nm": 21}, "permittivity_at_633_nm": {"ε1": 6.6, "ε2": 2.2}, "interband_ε2": {"0.5 eV": 0.79, "0.75 eV": 3.5, "1 eV": 1.7, "1.25 eV": 0.25, "1.5 eV": 0.55, "2 eV": 2.2, "3 eV": 3.6, "5 eV": 4.8}, "colour_CIELAB": {"L*": 55, "a*": -3, "b*": 1, "C*": 3}, "sunlight_absorbed_by_an_opaque_piece_percent": 78, "daylight_through_a_10_nm_film_percent": 70, "width_of_hyperbolic_range_eV": 0.3, "absorption_of_a_small_sphere_in_water_um2_per_um3": {"400 to 700 nm": 7.6, "700 to 1350 nm": 2.2}, "mean_interband_ε2_from_800_to_2500_nm": 1.5}, "ground_state": {"method": "r²SCAN+rVV10", "program": "dft", "energy_above_hull_meV_per_atom": 0, "magnetic_order": "none"}, "notes_on_the_results": {"notes": ["The free electrons' plasma energy is 1.24 eV (1.9 along a, 0.9 along b and 0.2 along c). The plasmon is given for light polarised along a, where the crystal conducts best. That polarisation's ε₁ first rises through zero at 0.66 eV, but with an ε₂ of 2.0 that is too damped to count as a plasmon. With such a loss a zero counts only if its width is under a fifth of its energy, and this one's width is 0.15 eV, which depends on the assumed damping. The lowest zero that is sharp, or has little loss, is the plasmon at 16.19 eV.", "Up to 8 eV, the mean ε₂ of the transitions between bands has local peaks of 3.5 at 0.8 eV, 3.6 at 3.2 eV and 7.7 at 6.6 eV. For light polarised along a, the ε₂ of the transitions between bands first reaches 1 at 0.69 eV. A clear window, in which it stays under 1 just above the plasmon, is looked for only where the plasmon lies under 5 eV.", "At 633 nm, depending on the polarisation, it reflects 20% along a, 21% along b and 23% along c, a contrast of 3 points.", "Between 0.5 and 5 eV, a small sphere of it in water absorbs with its most prominent peak at 0.57 eV, where its cross-section for each volume is 10 μm² per μm³ and ε is −3.3 + 2.1i for the polarisation that absorbs most. By 5 eV that cross-section has risen further, to 23. The sphere's plasmon needs ε₁ near −3.5 and a small ε₂.", "From 0.3 eV, the lowest energy that is looked at, to 0.60 eV the crystal is hyperbolic: ε₁ is negative for one polarisation and positive for another, and in both larger in size than ε₂. The loss matters least at 0.40 eV, where ε is −15 + 5.6i along a, −4.3 + 6.3i along b and 6.5 + 0.52i along c. Its upper end is set by the negative ε₁, and just beyond it ε is −1.7 + 2.0i along a.", "The remaining notes are on the crystal's structure and ground state.", "The ground state's Fermi level lies about 0.3 eV above a gap of about 1.1 eV, with 2 electrons between them for every 44 atoms."]}, "run_times": {"this_property": ["r²SCAN+rVV10 single point with independent-particle optics (44 atoms, 48 k-points, 24-point k-mesh for the optics, 677 bands, k·p interpolation between the k-points): 3.8 min on 16 vCPUs (Intel Xeon)."]}}